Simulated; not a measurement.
{"material": "ErGa₃ on 3C-SiC(110)", "family": "contacts to silicon carbide", "design": {"semiconductor": "3C-SiC", "face": "(110)", "contact": "ErGa3"}, "name": "ErGa₃ on 3C-SiC(110)", "semiconductor": "3C-SiC", "semiconductor_face": "(110)", "contact": "ErGa3", "contact_structure": "relaxed from COD 1525486", "contact_space_group": "Pm-3m", "spin": "none, so any magnetic order is left out", "terminating_element": null, "segregated_element": null, "method": "Periodic cells of alternating semiconductor and contact, each with two interfaces and its own orientation of the contact, which takes the strain. The learned potential PET-MAD chose each cell's endings and arrangement. Our DFT code then relaxed all but the semiconductor's middle in r²SCAN (PAW, 480 eV). A barrier joins r²SCAN's Fermi level to the bulk's HSE06 band edges through the electrostatic potential in that middle, with spin–orbit coupling in the valence edge. It and the interface energy are means of the cell's two interfaces. The interface energy is against the bulk semiconductor and the strained contact, whose strain energy is the learned potential's, at the chemical potentials given, which are in the middle of any range that is left free, and against the pure element for any added atoms. That with no reservoir has each cell at the potentials that favour it least, of those that the two crystals allow. A relaxation has settled once its forces are under 0.12 eV/Å and the next step promises under 0.03 eV, or once they are under 0.35 eV/Å and two steps have gained under 0.03 eV.", "check_against_measurements": {"summary": "This method failed its comparison with measurements on such contacts. Against 8 published barriers of cleanly laid or reacted contacts on bare 6H-SiC, it was 0.39 eV off (root mean square), and 0.18 eV too high on average. Seven more, on oxygen-covered 3C-SiC, were 0.71 eV too low. Over all 15, the difference between two contacts was 0.51 eV off, which is worse than the 0.41 eV of predicting none, and had the right sign in only 12 of 23 pairs that differ by 0.2 eV or more. Most compounds, and interface energies, are unchecked. The calculated gaps are 0.11 to 0.14 eV under the measured ones in Hara's thesis (Kyoto University). So these values are this method's, and aren't known to be a real contact's.", "properties": {}}, "known_limit": "Where our DFT code holds a lanthanide's 4f shell in the core, it uses pslibrary's PAW files with an added f projector. That projector was set by agreement with VASP, so a repeat in VASP isn't wholly independent.", "notes": ["the 4f electrons of Er are held in the core, as for a trivalent atom", "every interface is clean and at 0 K; the search lets the outer 3 to 4 Å of each crystal mix, which for a reactive metal can take up most or all of the contact, as that may be only 11 Å thick", "the search is short and can miss the lowest arrangement, and the barriers have no image lowering or band bending", "the k-mesh is shifted to leave out the zone's centre, so states at a band's very edge aren't sampled; a negative barrier means that the Fermi level lies in the band, and its size is rough", "VASP supplied the band edges' small steps from the k-mesh to the true extrema, and the spin–orbit shift", "the learned potential was given Y in place of Er"], "electron_barrier_eV": 0.65, "hole_barrier_eV": 1.58, "hse06_band_gap_eV": 2.22, "interface_energy_J_per_m2": 1.89, "interface_energy_with_no_reservoir_J_per_m2": 2.21, "values_are": "means over the cells", "cells_without_a_result": 0, "barrier_standard_error_eV": 0.19, "barrier_standard_error_is": "from the 0.27 eV by which such a contact's cells usually scatter", "chemical_potentials_against_the_elements_eV": {"Si": -0.36, "C": -0.36, "Er": -1.09, "Ga": -0.36}, "cells": [{"contact_face": "(110)", "contact_strains_percent": [3.6, 3.6], "area_angstrom2": 53.6, "formula": "C48Er10Ga26Si48", "electron_barrier_eV": 0.77, "hole_barrier_eV": 1.45, "interface_energy_J_per_m2": 1.89, "k_mesh": [4, 4, 1], "largest_force_eV_per_angstrom": 0.057, "relaxation_settled": true, "thickest_mixed_layer_angstrom": 0.0, "contact_atoms": 36, "contact_atoms_over_3.6_angstrom_from_the_semiconductors": 20, "structure_from_the_learned_potential": {"lattice_angstrom": [[6.157, 4.354, 0.0], [-6.157, 4.354, 0.0], [-1.576, -2.19, 32.584]], "species": ["Ga", "Ga", "Er", "Er", "Ga", "Ga", "Ga", "Ga", "Er", "Er", "Ga", "Ga", "C", "C", "C", "C", "Si", "Si", "Si", "Si", "Si", "Si", "C", "C", "C", "C", "Si", "Si", "Si", "C", "Si", "C", "Si", "C", "Si", "C", "Si", "C", "Si", "C", "Si", "C", "Si", "C", "Si", "C", "Si", "C", "Si", "C", "Si", "C", "Si", "C", "Si", "C", "Si", "C", "Si", "C", "Si", "C", "Si", "C", "Si", "C", "Si", "C", "Si", "C", "Si", "C", "Si", "C", "Si", "C", "Si", "C", "Si", "C", "Si", "C", "Si", "C", "Si", "C", "Si", "C", "Si", "C", "Si", "C", "Si", "Si", "C", "C", "C", "C", "Si", "Si", "Si", "Si", "Si", "Si", "C", "C", "C", "C", "Ga", "Ga", "Er", "Er", "Ga", "Ga", "Ga", "Ga", "Er", "Er", "Ga", "Ga", "Ga", "Ga", "Ga", "Ga", "Ga", "Ga", "Er", "Er", "Ga", "Ga", "Ga", "Ga"], "cartesian_positions_angstrom": [[3.09, 4.998, -13.344], [-3.067, 4.998, -13.344], [0.01, 0.608, -13.207], [0.01, 4.962, -13.207], [-1.663, 2.811, -11.989], [1.69, 7.166, -11.999], [-1.663, 7.164, -11.989], [1.69, 2.813, -11.998], [3.077, 4.93, -10.368], [-3.08, 4.93, -10.368], [-0.001, 0.446, -9.964], [-0.001, 4.8, -9.964], [3.077, 3.213, -8.539], [-3.08, 3.213, -8.538], [-0.001, 7.683, -8.463], [-0.001, 3.33, -8.463], [-1.495, 6.592, -8.445], [1.494, 6.593, -8.444], [1.493, 2.239, -8.444], [-1.495, 2.238, -8.445], [-3.079, 4.331, -6.978], [3.078, 4.331, -6.979], [1.538, 1.086, -6.93], [-1.538, 5.439, -6.93], [-1.539, 1.086, -6.929], [1.538, 5.44, -6.93], [-0.0, 4.365, -6.914], [-0.001, 0.012, -6.914], [1.544, 6.532, -5.39], [0.001, 3.26, -5.384], [-1.545, 6.532, -5.39], [-3.079, 3.272, -5.398], [-1.545, 2.179, -5.39], [3.079, 3.272, -5.398], [1.546, 2.178, -5.39], [-0.001, 7.614, -5.384], [-3.079, 4.354, -3.848], [1.539, 5.442, -3.848], [0.0, 0.0, -3.848], [-1.539, 5.442, -3.848], [0.0, 4.354, -3.848], [-1.539, 1.088, -3.848], [3.079, 4.354, -3.848], [1.539, 1.088, -3.848], [-1.539, 6.531, -2.309], [-3.079, 3.265, -2.309], [1.539, 2.177, -2.309], [0.0, 7.619, -2.309], [1.539, 6.531, -2.309], [0.0, 3.265, -2.309], [-1.539, 2.177, -2.309], [3.079, 3.265, -2.309], [-6.157, 4.354, -0.77], [-1.539, 5.442, -0.77], [3.079, 4.354, -0.77], [1.539, 1.088, -0.77], [-3.079, 4.354, -0.77], [1.539, 5.442, -0.77], [0.0, 4.354, -0.77], [-1.539, 1.088, -0.77], [1.539, 2.177, 0.77], [0.0, 7.619, 0.77], [-1.539, 2.177, 0.77], [3.079, 3.265, 0.77], [-1.539, 6.531, 0.77], [-3.079, 3.265, 0.77], [1.539, 6.531, 0.77], [0.0, 3.265, 0.77], [3.079, 4.354, 2.309], [1.539, 1.088, 2.309], [0.0, 4.354, 2.309], [-1.539, 1.088, 2.309], [-6.157, 4.354, 2.309], [-1.539, 5.442, 2.309], [-3.079, 4.354, 2.309], [1.539, 5.442, 2.309], [-1.539, 2.177, 3.848], [3.079, 3.265, 3.848], [1.539, 6.531, 3.848], [0.0, 3.265, 3.848], [1.539, 2.177, 3.848], [0.0, 7.619, 3.848], [-1.539, 6.531, 3.848], [-3.079, 3.265, 3.848], [0.007, 4.355, 5.39], [-1.538, 1.083, 5.383], [-3.084, 4.355, 5.39], [1.541, 5.448, 5.397], [3.074, 4.355, 5.39], [-4.618, 5.449, 5.398], [0.006, 0.0, 5.391], [-1.539, 5.436, 5.382], [-1.54, 2.188, 6.915], [-1.54, 6.541, 6.914], [-0.001, 7.615, 6.929], [-0.001, 3.262, 6.928], [3.079, 3.261, 6.928], [-3.079, 3.262, 6.928], [1.538, 2.153, 6.98], [1.539, 6.506, 6.98], [-0.046, 0.058, 8.444], [-3.032, 4.413, 8.444], [3.124, 4.413, 8.443], [-0.046, 4.411, 8.444], [-1.54, 1.15, 8.461], [-1.539, 5.505, 8.461], [-4.618, 5.384, 8.537], [1.538, 5.384, 8.538], [-1.531, 2.617, 9.966], [-1.531, 6.972, 9.966], [1.542, 7.107, 10.363], [1.542, 2.753, 10.363], [0.111, 0.635, 11.973], [0.111, 4.989, 11.973], [-3.228, 4.98, 11.994], [2.929, 4.98, 11.994], [-1.557, 2.778, 13.213], [-1.557, 7.132, 13.213], [1.522, 7.171, 13.335], [1.522, 2.817, 13.334], [-0.047, 4.957, 14.812], [-0.047, 0.604, 14.812], [-3.054, 4.96, 14.823], [3.103, 4.96, 14.823], [-1.559, 7.177, 16.293], [-1.559, 2.824, 16.293], [1.517, 2.778, 16.289], [1.517, 7.132, 16.289], [-3.052, 4.956, 17.756], [3.105, 4.956, 17.756], [-0.059, 0.602, 17.762], [-0.059, 4.956, 17.762]]}, "structure_relaxed_in_r2scan": {"lattice_angstrom": [[6.157, 4.354, 0.0], [-6.157, 4.354, 0.0], [-1.557, -2.27, 32.402]], "species": ["Ga", "Ga", "Er", "Er", "Ga", "Ga", "Ga", "Ga", "Er", "Er", "Ga", "Ga", "C", "C", "C", "C", "Si", "Si", "Si", "Si", "Si", "Si", "C", "C", "C", "C", "Si", "Si", "Si", "C", "Si", "C", "Si", "C", "Si", "C", "Si", "C", "Si", "C", "Si", "C", "Si", "C", "Si", "C", "Si", "C", "Si", "C", "Si", "C", "Si", "C", "Si", "C", "Si", "C", "Si", "C", "Si", "C", "Si", "C", "Si", "C", "Si", "C", "Si", "C", "Si", "C", "Si", "C", "Si", "C", "Si", "C", "Si", "C", "Si", "C", "Si", "C", "Si", "C", "Si", "C", "Si", "C", "Si", "C", "Si", "Si", "C", "C", "C", "C", "Si", "Si", "Si", "Si", "Si", "Si", "C", "C", "C", "C", "Ga", "Ga", "Er", "Er", "Ga", "Ga", "Ga", "Ga", "Er", "Er", "Ga", "Ga", "Ga", "Ga", "Ga", "Ga", "Ga", "Ga", "Er", "Er", "Ga", "Ga", "Ga", "Ga"], "cartesian_positions_angstrom": [[3.083, 5.007, -13.26], [-3.074, 5.007, -13.26], [0.004, 0.749, -13.183], [0.004, 5.103, -13.183], [-1.631, 2.905, -11.866], [1.64, 7.258, -11.868], [-1.631, 7.259, -11.866], [1.64, 2.904, -11.868], [3.08, 4.989, -10.321], [-3.077, 4.989, -10.321], [0.002, 0.357, -9.99], [0.002, 4.711, -9.99], [3.08, 3.213, -8.561], [-3.077, 3.213, -8.561], [0.001, 7.679, -8.457], [0.001, 3.325, -8.457], [-1.49, 6.591, -8.447], [1.492, 6.591, -8.446], [1.492, 2.237, -8.446], [-1.49, 2.237, -8.447], [-3.078, 4.324, -6.978], [3.079, 4.324, -6.978], [1.541, 1.082, -6.931], [-1.539, 5.436, -6.931], [-1.54, 1.082, -6.931], [1.541, 5.436, -6.931], [0.001, 4.367, -6.911], [0.001, 0.013, -6.911], [1.546, 6.529, -5.39], [0.0, 3.258, -5.386], [-1.546, 6.529, -5.39], [-3.078, 3.269, -5.399], [-1.546, 2.175, -5.39], [3.079, 3.269, -5.399], [1.546, 2.175, -5.39], [0.0, 7.612, -5.386], [-3.079, 4.354, -3.848], [1.539, 5.442, -3.848], [0.0, 0.0, -3.848], [-1.539, 5.442, -3.848], [0.0, 4.354, -3.848], [-1.539, 1.088, -3.848], [3.079, 4.354, -3.848], [1.539, 1.088, -3.848], [-1.539, 6.531, -2.309], [-3.079, 3.265, -2.309], [1.539, 2.177, -2.309], [0.0, 7.619, -2.309], [1.539, 6.531, -2.309], [0.0, 3.265, -2.309], [-1.539, 2.177, -2.309], [3.079, 3.265, -2.309], [-6.157, 4.354, -0.77], [-1.539, 5.442, -0.77], [3.079, 4.354, -0.77], [1.539, 1.088, -0.77], [-3.079, 4.354, -0.77], [1.539, 5.442, -0.77], [0.0, 4.354, -0.77], [-1.539, 1.088, -0.77], [1.539, 2.177, 0.77], [0.0, 7.619, 0.77], [-1.539, 2.177, 0.77], [3.079, 3.265, 0.77], [-1.539, 6.531, 0.77], [-3.079, 3.265, 0.77], [1.539, 6.531, 0.77], [0.0, 3.265, 0.77], [3.079, 4.354, 2.309], [1.539, 1.088, 2.309], [0.0, 4.354, 2.309], [-1.539, 1.088, 2.309], [-6.157, 4.354, 2.309], [-1.539, 5.442, 2.309], [-3.079, 4.354, 2.309], [1.539, 5.442, 2.309], [-1.539, 2.177, 3.848], [3.079, 3.265, 3.848], [1.539, 6.531, 3.848], [0.0, 3.265, 3.848], [1.539, 2.177, 3.848], [0.0, 7.619, 3.848], [-1.539, 6.531, 3.848], [-3.079, 3.265, 3.848], [0.005, 4.352, 5.39], [-1.54, 1.082, 5.388], [-3.086, 4.352, 5.39], [1.538, 5.446, 5.4], [3.071, 4.352, 5.391], [-4.619, 5.446, 5.4], [0.005, -0.002, 5.391], [-1.541, 5.435, 5.387], [-1.54, 2.189, 6.913], [-1.541, 6.543, 6.913], [-0.001, 7.612, 6.933], [-0.001, 3.259, 6.933], [3.076, 3.259, 6.933], [-3.08, 3.259, 6.933], [1.538, 2.147, 6.979], [1.538, 6.501, 6.979], [-0.049, 0.058, 8.452], [-3.032, 4.412, 8.45], [3.125, 4.412, 8.45], [-0.049, 4.412, 8.452], [-1.541, 1.147, 8.46], [-1.541, 5.501, 8.46], [-4.619, 5.388, 8.562], [1.538, 5.388, 8.562], [-1.538, 2.536, 9.995], [-1.539, 6.889, 9.995], [1.538, 7.145, 10.331], [1.538, 2.791, 10.331], [0.077, 0.695, 11.871], [0.076, 5.049, 11.871], [-3.183, 5.046, 11.884], [2.974, 5.046, 11.884], [-1.551, 2.881, 13.204], [-1.551, 7.234, 13.204], [1.527, 7.142, 13.277], [1.527, 2.789, 13.277], [0.025, 5.074, 14.741], [0.025, 0.72, 14.741], [-3.127, 5.073, 14.744], [3.031, 5.073, 14.745], [-1.553, 7.052, 16.215], [-1.553, 2.698, 16.215], [1.525, 2.901, 16.212], [1.525, 7.254, 16.212], [-3.121, 5.053, 17.676], [3.036, 5.053, 17.676], [0.019, 0.7, 17.679], [0.019, 5.054, 17.679]]}}, {"contact_face": "(100)", "contact_strains_percent": [3.6, -2.3], "area_angstrom2": 53.6, "formula": "C47Er12Ga29Si48", "electron_barrier_eV": 0.52, "hole_barrier_eV": 1.7, "interface_energy_J_per_m2": 1.89, "k_mesh": [6, 4, 1], "largest_force_eV_per_angstrom": 0.163, "relaxation_settled": true, "thickest_mixed_layer_angstrom": 0.0, "contact_atoms": 41, "contact_atoms_over_3.6_angstrom_from_the_semiconductors": 30, "structure_from_the_learned_potential": {"lattice_angstrom": [[-6.157, 0.0, 0.0], [-3.079, -8.707, 0.0], [-1.547, 3.352, 34.129]], "species": ["Ga", "Ga", "Ga", "Ga", "Ga", "Ga", "Er", "Er", "Er", "Ga", "Ga", "Ga", "C", "C", "Si", "Si", "Si", "Si", "C", "C", "Si", "C", "Si", "Si", "Si", "C", "C", "Si", "C", "Si", "C", "Si", "C", "Si", "C", "Si", "C", "Si", "C", "Si", "C", "Si", "C", "Si", "C", "Si", "C", "Si", "C", "Si", "C", "Si", "C", "Si", "C", "Si", "C", "Si", "C", "Si", "C", "Si", "C", "Si", "C", "Si", "C", "Si", "C", "Si", "C", "Si", "C", "Si", "C", "Si", "C", "Si", "C", "Si", "C", "Si", "C", "Si", "C", "Si", "C", "Si", "C", "Si", "C", "Si", "C", "C", "Si", "Si", "C", "C", "Si", "Si", "Si", "C", "Si", "Si", "C", "C", "C", "Ga", "Er", "Er", "Ga", "Er", "Ga", "Ga", "Ga", "Ga", "Ga", "Ga", "Ga", "Ga", "Ga", "Er", "Er", "Er", "Ga", "Ga", "Ga", "Ga", "Ga", "Ga", "Ga", "Ga", "Ga", "Er", "Er", "Er"], "cartesian_positions_angstrom": [[-4.76, -8.135, -12.972], [-7.552, -8.138, -12.973], [-1.454, -2.275, -12.911], [-4.702, -2.272, -12.915], [-7.726, -5.138, -12.724], [-4.563, -5.121, -12.713], [-3.075, -6.938, -10.873], [-3.082, -0.99, -10.757], [-6.159, -3.601, -10.588], [-6.153, -6.664, -10.608], [-3.082, -4.022, -10.047], [-6.159, -0.768, -9.383], [-3.079, -5.494, -8.533], [-6.157, -5.336, -8.511], [-1.688, -2.281, -8.453], [-4.469, -2.284, -8.454], [-7.632, -6.452, -8.429], [-4.682, -6.452, -8.429], [-3.08, -1.091, -8.375], [-7.679, -7.604, -6.938], [-3.079, -8.677, -6.963], [-4.637, -7.605, -6.939], [-6.157, -4.352, -6.946], [-3.08, -4.405, -6.94], [-6.158, -8.706, -6.932], [-1.547, -3.303, -6.899], [-4.61, -3.302, -6.898], [-7.692, -6.531, -5.382], [-6.158, -1.085, -5.422], [-4.622, -6.53, -5.382], [-3.078, -1.08, -5.381], [-4.611, -2.171, -5.385], [-6.158, -5.441, -5.395], [-1.546, -2.172, -5.386], [-3.078, -5.457, -5.39], [-6.157, -4.354, -3.848], [-7.696, -7.619, -3.848], [-3.079, -4.354, -3.848], [-4.618, -7.619, -3.848], [-3.079, 0.0, -3.848], [-4.618, -3.265, -3.848], [0.0, 0.0, -3.848], [-1.539, -3.265, -3.848], [-4.618, -2.177, -2.309], [-6.157, -5.442, -2.309], [-1.539, -2.177, -2.309], [-3.079, -5.442, -2.309], [-4.618, -6.531, -2.309], [-3.079, -1.088, -2.309], [-7.696, -6.531, -2.309], [-6.157, -1.088, -2.309], [-3.079, 0.0, -0.77], [-4.618, -3.265, -0.77], [0.0, 0.0, -0.77], [-1.539, -3.265, -0.77], [-3.079, -4.354, -0.77], [-4.618, -7.619, -0.77], [-6.157, -4.354, -0.77], [-7.696, -7.619, -0.77], [-4.618, -6.531, 0.77], [-3.079, -1.088, 0.77], [-7.696, -6.531, 0.77], [-6.157, -1.088, 0.77], [-1.539, -2.177, 0.77], [-3.079, -5.442, 0.77], [-4.618, -2.177, 0.77], [-6.157, -5.442, 0.77], [-3.079, -4.354, 2.309], [-4.618, -7.619, 2.309], [-6.157, -4.354, 2.309], [-7.696, -7.619, 2.309], [0.0, 0.0, 2.309], [-1.539, -3.265, 2.309], [-3.079, 0.0, 2.309], [-4.618, -3.265, 2.309], [-1.539, -2.177, 3.848], [-3.079, -5.442, 3.848], [-4.618, -2.177, 3.848], [-6.157, -5.442, 3.848], [-7.696, -6.531, 3.848], [-6.157, -1.088, 3.848], [-4.618, -6.531, 3.848], [-3.079, -1.088, 3.848], [0.001, -0.006, 5.388], [-1.541, -3.257, 5.42], [-3.08, -0.006, 5.388], [-4.62, -3.254, 5.382], [-6.152, -4.343, 5.38], [-7.697, -7.622, 5.387], [-3.086, -4.343, 5.38], [-4.618, -7.63, 5.397], [-7.697, -6.51, 6.916], [-6.147, -5.458, 6.908], [-3.089, -5.458, 6.909], [-4.618, -2.179, 6.943], [-4.618, -6.557, 6.945], [-6.153, -1.095, 6.943], [-3.082, -1.095, 6.943], [-1.539, -2.186, 7.006], [-6.135, -4.293, 8.375], [-3.1, -4.294, 8.376], [-4.618, -3.267, 8.418], [-9.152, -8.623, 8.405], [-6.239, -8.623, 8.405], [-7.696, -7.51, 8.456], [-4.618, -7.694, 8.522], [-1.54, -3.28, 8.607], [-4.612, -6.395, 10.097], [-7.694, -5.886, 10.423], [-1.537, -1.194, 10.484], [-4.612, -0.551, 10.487], [-4.617, -3.563, 10.76], [-3.071, -7.699, 12.347], [-6.158, -7.697, 12.349], [-6.432, -4.461, 12.788], [-2.806, -4.463, 12.791], [-3.266, -1.792, 12.796], [-5.964, -1.783, 12.797], [-1.541, -3.279, 14.997], [-4.617, -0.424, 14.809], [-4.62, -6.149, 14.039], [-4.618, -3.37, 14.939], [-1.539, -0.32, 14.743], [-7.697, -6.243, 14.8], [-6.266, -4.675, 17.004], [-3.152, -1.75, 16.97], [-3.227, -7.528, 16.911], [-6.084, -1.748, 16.975], [-5.991, -7.509, 16.909], [-2.97, -4.671, 17.008], [-1.544, -3.369, 19.169], [-4.622, -0.409, 19.346], [-4.621, -6.22, 19.302], [-4.622, -3.296, 19.144], [-1.543, -0.44, 19.085], [-7.697, -6.283, 19.018]]}, "structure_relaxed_in_r2scan": {"lattice_angstrom": [[-6.157, 0.0, 0.0], [-3.079, -8.707, 0.0], [-1.492, 3.454, 33.621]], "species": ["Ga", "Ga", "Ga", "Ga", "Ga", "Ga", "Er", "Er", "Er", "Ga", "Ga", "Ga", "C", "C", "Si", "Si", "Si", "Si", "C", "C", "Si", "C", "Si", "Si", "Si", "C", "C", "Si", "C", "Si", "C", "Si", "C", "Si", "C", "Si", "C", "Si", "C", "Si", "C", "Si", "C", "Si", "C", "Si", "C", "Si", "C", "Si", "C", "Si", "C", "Si", "C", "Si", "C", "Si", "C", "Si", "C", "Si", "C", "Si", "C", "Si", "C", "Si", "C", "Si", "C", "Si", "C", "Si", "C", "Si", "C", "Si", "C", "Si", "C", "Si", "C", "Si", "C", "Si", "C", "Si", "C", "Si", "C", "Si", "C", "C", "Si", "Si", "C", "C", "Si", "Si", "Si", "C", "Si", "Si", "C", "C", "C", "Ga", "Er", "Er", "Ga", "Er", "Ga", "Ga", "Ga", "Ga", "Ga", "Ga", "Ga", "Ga", "Ga", "Er", "Er", "Er", "Ga", "Ga", "Ga", "Ga", "Ga", "Ga", "Ga", "Ga", "Ga", "Er", "Er", "Er"], "cartesian_positions_angstrom": [[-4.798, -8.197, -12.8], [-7.561, -8.184, -12.824], [-1.543, -2.302, -12.764], [-4.702, -2.313, -12.735], [-7.705, -5.202, -12.575], [-4.708, -5.24, -12.6], [-3.097, -6.932, -10.765], [-3.138, -0.964, -10.629], [-6.168, -3.618, -10.502], [-6.149, -6.692, -10.613], [-3.093, -4.001, -10.027], [-6.172, -0.798, -9.407], [-3.075, -5.521, -8.563], [-6.152, -5.333, -8.489], [-1.68, -2.281, -8.463], [-4.507, -2.275, -8.438], [-7.61, -6.47, -8.437], [-4.697, -6.479, -8.436], [-3.091, -1.127, -8.348], [-7.677, -7.614, -6.934], [-3.073, -8.69, -6.988], [-4.633, -7.619, -6.932], [-6.158, -4.354, -6.929], [-3.079, -4.418, -6.955], [-6.157, -8.718, -6.928], [-1.551, -3.31, -6.898], [-4.611, -3.312, -6.888], [-7.689, -6.536, -5.389], [-6.158, -1.085, -5.416], [-4.624, -6.536, -5.389], [-3.077, -1.08, -5.367], [-4.611, -2.17, -5.386], [-6.158, -5.441, -5.381], [-1.547, -2.173, -5.391], [-3.078, -5.461, -5.389], [-6.157, -4.354, -3.848], [-7.696, -7.619, -3.848], [-3.079, -4.354, -3.848], [-4.618, -7.619, -3.848], [-3.079, 0.0, -3.848], [-4.618, -3.265, -3.848], [0.0, 0.0, -3.848], [-1.539, -3.265, -3.848], [-4.618, -2.177, -2.309], [-6.157, -5.442, -2.309], [-1.539, -2.177, -2.309], [-3.079, -5.442, -2.309], [-4.618, -6.531, -2.309], [-3.079, -1.088, -2.309], [-7.696, -6.531, -2.309], [-6.157, -1.088, -2.309], [-3.079, 0.0, -0.77], [-4.618, -3.265, -0.77], [0.0, 0.0, -0.77], [-1.539, -3.265, -0.77], [-3.079, -4.354, -0.77], [-4.618, -7.619, -0.77], [-6.157, -4.354, -0.77], [-7.696, -7.619, -0.77], [-4.618, -6.531, 0.77], [-3.079, -1.088, 0.77], [-7.696, -6.531, 0.77], [-6.157, -1.088, 0.77], [-1.539, -2.177, 0.77], [-3.079, -5.442, 0.77], [-4.618, -2.177, 0.77], [-6.157, -5.442, 0.77], [-3.079, -4.354, 2.309], [-4.618, -7.619, 2.309], [-6.157, -4.354, 2.309], [-7.696, -7.619, 2.309], [0.0, 0.0, 2.309], [-1.539, -3.265, 2.309], [-3.079, 0.0, 2.309], [-4.618, -3.265, 2.309], [-1.539, -2.177, 3.848], [-3.079, -5.442, 3.848], [-4.618, -2.177, 3.848], [-6.157, -5.442, 3.848], [-7.696, -6.531, 3.848], [-6.157, -1.088, 3.848], [-4.618, -6.531, 3.848], [-3.079, -1.088, 3.848], [-0.0, -0.006, 5.391], [-1.539, -3.254, 5.418], [-3.08, -0.005, 5.39], [-4.617, -3.252, 5.379], [-6.149, -4.345, 5.381], [-7.697, -7.621, 5.383], [-3.086, -4.345, 5.381], [-4.619, -7.629, 5.394], [-7.695, -6.501, 6.907], [-6.141, -5.46, 6.9], [-3.095, -5.463, 6.899], [-4.618, -2.178, 6.946], [-4.619, -6.57, 6.951], [-6.151, -1.09, 6.949], [-3.086, -1.088, 6.948], [-1.541, -2.188, 7.0], [-6.126, -4.308, 8.386], [-3.111, -4.31, 8.377], [-4.618, -3.267, 8.414], [-9.128, -8.605, 8.425], [-6.262, -8.606, 8.426], [-7.695, -7.462, 8.47], [-4.616, -7.712, 8.538], [-1.543, -3.291, 8.588], [-4.624, -6.448, 10.151], [-7.686, -5.819, 10.399], [-1.532, -1.292, 10.263], [-4.612, -0.473, 10.565], [-4.594, -3.553, 10.708], [-3.13, -7.576, 12.267], [-6.096, -7.598, 12.26], [-6.278, -4.644, 12.724], [-2.863, -4.592, 12.725], [-3.192, -1.832, 12.622], [-6.054, -1.882, 12.626], [-1.512, -3.312, 14.778], [-4.616, -0.368, 14.43], [-4.591, -6.169, 14.421], [-4.593, -3.269, 14.785], [-1.54, -0.371, 14.564], [-7.678, -6.247, 14.667], [-6.163, -4.728, 16.772], [-3.037, -1.843, 16.794], [-3.129, -7.649, 16.654], [-6.15, -1.814, 16.8], [-6.119, -7.661, 16.655], [-3.058, -4.72, 16.77], [-1.526, -3.295, 18.841], [-4.631, -0.378, 19.032], [-4.613, -6.155, 18.961], [-4.607, -3.249, 18.898], [-1.538, -0.37, 18.808], [-7.693, -6.246, 18.694]]}}], "notes_on_the_results": {"notes": ["the search could add or remove atoms at the chemical potentials given, as if from a reservoir, and the interface energy includes what that gained; had the two crystals been their only source, with pure elements left over, the same cells would give 2.21 J/m², or less if those elements reacted in turn"]}, "run_times": ["structure search with the learned potential PET-MAD, 2 runs (132 to 136 atoms): 689 to 712 s each on 16 vCPUs (AMD EPYC).", "r²SCAN relaxation in our DFT code, 2 runs (132 to 136 atoms): 74 to 223 s each on 16 vCPUs (AMD EPYC).", "r²SCAN single point in our DFT code (132 atoms): 209 s on 16 vCPUs (AMD EPYC).", "r²SCAN single point in our DFT code (136 atoms): 122 s on 16 vCPUs (AMD EPYC)."]}